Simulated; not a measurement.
{"material": "amorphous SiO₂/largely crystalline HfO₂ with an oxide layer of 50% Ce and 50% Sr", "family": "dipole layers between amorphous silica and largely crystalline hafnia", "design": {"dopant": "Sr", "codopant": "Ce", "share": 50}, "added_cations_1e14_per_cm2": {"Ce": 3.63, "Sr": 3.63}, "method": "Learned potentials made this structure. NEP89 quenched the two films, and PET-MAD relaxed them, and then, with every mass set to 25 u, melted the middle of the stack at 5000 K, held it at 3200 K for 4.5 ps, cooled it to 1400 K in 9 ps and then to 100 K, and relaxed it. r²SCAN at 500 eV (PAW, Γ point, dipole correction) then relaxed it for up to 12 steps, towards 0.12 eV/Å. Atoms tagged 0 stayed where the potentials put them, and those tagged 2 moved as one body. The undoped stacks' and crystalline oxides' values were calculated beforehand in the DFT code, with the same PAW files. A threshold shift is the vacuum step of a blank, which is the same stack with a layer of HfO₂, less this stack's.", "check_against_measurements": "This method missed its check: for six elements, differences between mean shifts were 0.32 V off, where 0.25 was allowed and predicting no change gives 0.44. That supports a large change's direction, and not its size. The other quantities are unchecked. No measured shift was compared for Ce. Measured with Sr alone, in other stacks: the most negative of five caps of unknown dose (Kirsch et al., Applied Physics Letters, 2008), whose shifts were 0.25 to 0.6 V in size (Sivasubramani et al., VLSI Symposium 2007).", "limits": "There is no silicon channel, gate metal or fixed charge, and the layer was put at the interface by hand. The potentials have no explicit long-range electrostatics. PET-MAD's energies favour large dipoles more than r²SCAN's do, so it probably exaggerates differences between layers. The slab's free faces can set its gap. The melt's height is fixed by an assumed volume for each oxide, which the added thickness mostly repeats.", "note": "This is one small glass. Its step scatters from glass to glass by 0.6 to 1.2 V, depending on the layer, so only the mean of many is a prediction. A state's shares are as the DFT code divides it among the atoms, and another division would give other shares.", "zero_of_the_shifts": "The blank only adds HfO₂ to HfO₂, which should shift nothing, yet its vacuum step lies 0.26 ± 0.05 V from that of the stack with no layer, for an unknown cause. So the zero of these shifts is unsure by about that much, and those from the blank were mostly more negative than the measured ones.", "threshold_shift_of_all_cells_V": {"mean": -0.709, "standard_error": 0.071, "cells": 123, "mean_from_the_stack_with_no_layer": -0.44}, "r2SCAN": {"vacuum_step_hafnia_less_silica_eV": -0.318, "slab_gap_eV": 1.225, "highest_filled_state_shares": {"O": 0.95, "Si": 0.0, "Hf": 0.05, "Sr": 0.0, "Ce": 0.0}, "lowest_empty_state_shares": {"O": 0.03, "Si": 0.0, "Hf": 0.0, "Sr": 0.0, "Ce": 0.97}, "threshold_shift_V": -0.43, "largest_force_left_eV_per_angstrom": 0.084, "dopants": {"Ce": {"effective_coordination_number": 4.71, "oxygen_bond_angstrom": 2.194, "share_of_its_oxygens_on_Si": 0.41, "share_of_its_oxygens_on_Hf": 0.35}, "Sr": {"effective_coordination_number": 4.94, "oxygen_bond_angstrom": 2.559, "share_of_its_oxygens_on_Si": 0.47, "share_of_its_oxygens_on_Hf": 0.68}}, "Si_O_Si_bridges": 39, "oxygens_on_one_Si": 17, "O_O_bonds": 0}, "structure_from_the_learned_potentials": {"cell_angstrom": [10.5, 10.5, 29.0], "elements": "O Si Si O Si Si O O O O O O O O Si Si O Si O O Si O Si O O O O O O O O O Si Si Si Si O Si O O O O O O O O O Si Si Si O O Si O Si Si Si O O Si O Si O O O O O O O O Si O O O O Hf O Hf Hf O O Hf O O Hf O O O O O O O O O Hf O O O O Hf Hf O Hf Hf Hf O O Hf O Hf O O Hf Hf Hf O Hf O Hf Hf O Hf O O O O O O O O O O O O Hf O O Hf O O Hf Hf O O O O O Sr Sr O O Sr Ce Sr Ce O Ce O Ce O O O O O", "tags": "00111101010010011110101010000111100000111001111110000100010111100000100121211221211121122222111212121221122221222221121211111112212111122221121211111111111111111111", "positions_angstrom": [[3.792, 8.636, 7.546], [7.759, 6.128, 5.813], [8.82, 0.882, 8.671], [4.334, 0.974, 14.572], [10.225, 8.854, 8.617], [5.752, 1.438, 13.952], [2.529, 9.743, 5.617], [3.0, 2.736, 9.727], [0.84, 8.974, 7.42], [9.692, 7.352, 8.846], [9.82, 1.981, 7.948], [0.315, 0.647, 5.928], [0.201, 9.42, 10.046], [5.934, 2.507, 5.522], [5.158, 8.145, 8.287], [6.056, 3.69, 15.85], [9.081, 3.297, 11.076], [3.121, 1.352, 8.948], [4.586, 3.286, 16.425], [5.305, 6.587, 7.905], [0.214, 10.127, 11.521], [7.894, 6.068, 7.424], [6.192, 7.004, 15.671], [7.062, 10.428, 5.476], [6.637, 2.925, 9.679], [6.581, 5.103, 5.364], [7.075, 1.338, 7.674], [5.059, 8.904, 5.239], [7.426, 7.683, 5.404], [5.143, 8.316, 9.891], [6.111, 2.996, 14.365], [5.959, 1.538, 12.31], [7.72, 3.938, 10.506], [0.003, 4.905, 5.952], [1.467, 10.311, 6.701], [2.9, 5.617, 5.746], [6.392, 8.9, 7.544], [5.436, 4.038, 5.83], [6.042, 5.334, 15.708], [4.363, 5.961, 12.336], [8.378, 0.904, 10.162], [0.161, 3.307, 5.798], [8.515, 2.015, 5.626], [6.752, 4.625, 11.59], [1.678, 9.78, 12.175], [8.913, 1.838, 13.151], [3.017, 0.111, 10.004], [10.013, 2.456, 12.112], [6.027, 1.578, 8.995], [7.073, 1.446, 6.056], [10.377, 5.223, 7.55], [4.625, 1.343, 8.254], [3.629, 8.592, 5.91], [8.439, 5.093, 9.6], [6.535, 8.962, 5.905], [9.963, 1.967, 6.328], [4.356, 5.309, 8.169], [5.936, 0.325, 9.996], [9.2, 5.596, 5.23], [5.477, 9.579, 10.886], [3.037, 1.597, 12.218], [2.969, 0.114, 11.626], [9.061, 9.904, 8.082], [1.372, 5.433, 5.278], [4.016, 4.548, 5.159], [2.956, 5.472, 7.371], [5.168, 4.098, 7.445], [2.117, 0.875, 7.775], [4.279, 9.689, 11.967], [3.246, 7.139, 5.338], [9.157, 5.873, 8.403], [3.345, 3.905, 13.463], [4.358, 7.497, 23.841], [0.902, 3.997, 20.161], [0.861, 10.311, 23.796], [6.108, 0.148, 19.729], [1.244, 0.714, 15.116], [0.86, 3.691, 22.306], [4.361, 8.943, 22.319], [0.627, 6.423, 19.302], [6.113, 5.106, 21.825], [2.573, 5.37, 19.686], [8.103, 6.442, 19.59], [7.569, 7.607, 16.35], [4.36, 3.69, 22.309], [2.741, 6.759, 18.054], [0.828, 1.184, 19.719], [6.112, 10.356, 21.835], [0.86, 5.056, 23.781], [7.858, 10.31, 23.796], [7.862, 5.058, 23.782], [2.611, 5.105, 21.826], [4.309, 6.486, 20.02], [6.371, 7.264, 14.066], [2.64, 0.151, 19.692], [7.858, 2.253, 23.837], [6.049, 6.733, 18.292], [7.858, 7.497, 23.84], [6.981, 0.34, 14.221], [6.109, 6.353, 23.412], [7.726, 0.374, 12.351], [4.358, 2.251, 23.84], [0.86, 8.944, 22.322], [9.602, 0.026, 19.605], [7.815, 2.666, 18.427], [2.611, 2.576, 22.024], [9.61, 7.83, 22.03], [7.86, 8.944, 22.32], [9.609, 10.356, 21.84], [6.12, 5.359, 19.76], [6.109, 7.83, 22.029], [2.61, 10.357, 21.837], [9.609, 6.351, 23.412], [9.608, 1.109, 23.421], [2.61, 6.352, 23.412], [0.918, 9.196, 20.062], [9.643, 5.126, 19.743], [0.86, 2.253, 23.836], [7.682, 8.018, 18.38], [6.11, 1.105, 23.418], [6.776, 9.101, 11.707], [1.089, 8.101, 18.19], [2.787, 1.466, 17.999], [4.345, 1.252, 20.0], [9.51, 3.988, 18.096], [6.126, 4.006, 18.365], [6.09, 1.509, 18.192], [9.609, 2.578, 22.026], [4.364, 10.309, 23.793], [2.743, 4.097, 18.177], [4.361, 5.056, 23.782], [2.793, 9.314, 18.126], [7.878, 3.919, 20.188], [6.066, 9.274, 18.232], [4.419, 7.911, 18.535], [9.611, 5.105, 21.824], [6.108, 2.577, 22.025], [7.859, 3.692, 22.307], [2.611, 7.831, 22.029], [4.332, 3.977, 20.182], [4.416, 2.73, 18.486], [2.61, 1.107, 23.419], [7.85, 9.196, 20.147], [0.86, 7.497, 23.84], [4.744, 7.609, 16.212], [7.928, 1.2, 19.913], [0.274, 1.254, 11.309], [3.12, 9.592, 15.652], [9.697, 9.769, 15.621], [4.275, 5.101, 9.757], [9.56, 8.98, 18.124], [3.188, 5.327, 16.028], [2.285, 2.276, 14.314], [9.374, 3.58, 14.981], [6.072, 6.717, 12.083], [0.986, 8.31, 16.253], [0.911, 2.639, 17.972], [9.452, 1.288, 17.842], [4.088, 3.714, 11.481], [4.352, 9.206, 20.181], [1.159, 3.521, 15.95], [7.493, 3.16, 16.41], [0.486, 3.313, 13.046], [9.479, 9.727, 12.469]]}, "structure_after_r2SCAN": {"cell_angstrom": [10.5, 10.5, 29.0], "elements": "O Si Si O Si Si O O O O O O O O Si Si O Si O O Si O Si O O O O O O O O O Si Si Si Si O Si O O O O O O O O O Si Si Si O O Si O Si Si Si O O Si O Si O O O O O O O O Si O O O O Hf O Hf Hf O O Hf O O Hf O O O O O O O O O Hf O O O O Hf Hf O Hf Hf Hf O O Hf O Hf O O Hf Hf Hf O Hf O Hf Hf O Hf O O O O O O O O O O O O Hf O O Hf O O Hf Hf O O O O O Sr Sr O O Sr Ce Sr Ce O Ce O Ce O O O O O", "tags": "00111101010010011110101010000111100000111001111110000100010111100000100121211221211121122222111212121221122221222221121211111112212111122221121211111111111111111111", "positions_angstrom": [[3.792, 8.636, 7.546], [7.759, 6.128, 5.813], [8.87, 0.869, 8.71], [4.514, 0.814, 14.468], [10.254, 8.84, 8.633], [5.938, 1.262, 13.863], [2.529, 9.743, 5.617], [2.988, 2.727, 9.718], [0.84, 8.974, 7.42], [9.678, 7.351, 8.86], [9.82, 1.981, 7.948], [0.315, 0.647, 5.928], [0.307, 9.373, 10.044], [5.934, 2.507, 5.522], [5.158, 8.145, 8.287], [6.381, 3.53, 15.648], [9.108, 3.256, 11.159], [3.128, 1.345, 8.945], [4.92, 3.168, 16.263], [5.305, 6.587, 7.905], [0.386, 10.068, 11.52], [7.894, 6.068, 7.424], [6.55, 6.842, 15.486], [7.062, 10.428, 5.476], [6.688, 2.882, 9.671], [6.581, 5.103, 5.364], [7.075, 1.338, 7.674], [5.059, 8.904, 5.239], [7.426, 7.683, 5.404], [5.226, 8.291, 9.886], [6.288, 2.837, 14.166], [6.172, 1.272, 12.221], [7.766, 3.878, 10.517], [0.003, 4.905, 5.952], [1.467, 10.311, 6.701], [2.9, 5.617, 5.746], [6.392, 8.9, 7.544], [5.436, 4.038, 5.83], [6.462, 5.172, 15.478], [4.393, 5.995, 12.329], [8.477, 0.873, 10.208], [0.161, 3.307, 5.798], [8.515, 2.015, 5.626], [6.748, 4.58, 11.542], [1.858, 9.73, 12.149], [9.117, 1.732, 13.206], [3.092, 0.073, 9.964], [10.13, 2.411, 12.132], [6.038, 1.565, 8.972], [7.073, 1.446, 6.056], [10.377, 5.223, 7.55], [4.625, 1.343, 8.254], [3.629, 8.592, 5.91], [8.486, 5.03, 9.591], [6.535, 8.962, 5.905], [9.963, 1.967, 6.328], [4.356, 5.309, 8.169], [6.028, 0.249, 9.869], [9.2, 5.596, 5.23], [5.665, 9.564, 10.855], [3.24, 1.544, 12.147], [3.143, 0.054, 11.578], [9.086, 9.894, 8.116], [1.372, 5.433, 5.278], [4.016, 4.548, 5.159], [2.956, 5.472, 7.371], [5.168, 4.098, 7.445], [2.117, 0.875, 7.775], [4.444, 9.626, 11.92], [3.246, 7.139, 5.338], [9.157, 5.873, 8.403], [3.497, 3.86, 13.435], [4.738, 7.305, 23.626], [1.254, 3.796, 19.935], [1.24, 10.119, 23.582], [6.472, -0.039, 19.521], [1.524, 0.504, 15.09], [1.24, 3.499, 22.092], [4.74, 8.751, 22.104], [0.98, 6.22, 19.078], [6.492, 4.914, 21.61], [2.941, 5.192, 19.484], [8.478, 6.251, 19.371], [7.939, 7.438, 16.133], [4.739, 3.498, 22.094], [3.103, 6.579, 17.864], [1.195, 0.977, 19.544], [6.492, 10.164, 21.62], [1.239, 4.865, 23.566], [8.237, 10.118, 23.581], [8.242, 4.866, 23.567], [2.99, 4.913, 21.611], [4.685, 6.299, 19.806], [6.673, 7.164, 13.878], [3.017, -0.048, 19.483], [8.237, 2.061, 23.622], [6.424, 6.555, 18.082], [8.237, 7.306, 23.625], [7.156, 0.177, 14.208], [6.488, 6.161, 23.196], [7.968, 0.245, 12.389], [4.737, 2.059, 23.625], [1.24, 8.753, 22.107], [9.964, -0.165, 19.411], [8.172, 2.467, 18.21], [2.99, 2.384, 21.809], [9.99, 7.638, 21.815], [8.239, 8.752, 22.105], [9.988, 10.165, 21.625], [6.496, 5.175, 19.545], [6.488, 7.638, 21.814], [2.989, 10.165, 21.622], [9.989, 6.16, 23.197], [9.988, 0.917, 23.206], [2.989, 6.16, 23.196], [1.294, 8.992, 19.845], [9.996, 4.934, 19.531], [1.239, 2.061, 23.621], [8.049, 7.838, 18.182], [6.489, 0.914, 23.203], [6.978, 9.025, 11.603], [1.446, 7.9, 17.986], [3.144, 1.295, 17.821], [4.717, 1.065, 19.804], [9.852, 3.832, 17.835], [6.504, 3.832, 18.148], [6.449, 1.326, 17.985], [9.988, 2.386, 21.811], [4.743, 10.117, 23.578], [3.104, 3.921, 17.99], [4.74, 4.864, 23.567], [3.147, 9.126, 17.891], [8.261, 3.718, 19.966], [6.44, 9.09, 18.024], [4.786, 7.724, 18.329], [9.99, 4.913, 21.609], [6.487, 2.385, 21.81], [8.238, 3.5, 22.092], [2.99, 7.639, 21.814], [4.715, 3.795, 19.973], [4.776, 2.551, 18.298], [2.989, 0.916, 23.204], [8.221, 9.001, 19.935], [1.239, 7.305, 23.626], [5.094, 7.414, 16.019], [8.288, 1.012, 19.708], [0.377, 1.196, 11.31], [3.414, 9.318, 15.424], [10.001, 9.608, 15.464], [4.266, 5.123, 9.754], [9.923, 8.8, 17.915], [3.496, 5.171, 15.828], [2.486, 2.09, 14.282], [9.724, 3.74, 15.008], [6.112, 6.691, 11.945], [1.316, 8.043, 16.039], [1.268, 2.459, 17.855], [9.822, 1.116, 17.668], [4.093, 3.736, 11.478], [4.718, 9.019, 19.962], [1.497, 3.396, 15.812], [7.807, 2.941, 16.173], [0.663, 3.276, 12.982], [9.713, 9.597, 12.509]]}, "run_times": ["melt and quench of 2 cells with the learned potential PET-MAD, 64 runs (164 atoms): 2,319 to 6,924 s each on 4 vCPUs (AMD EPYC, Intel Xeon).", "r²SCAN relaxation, 128 runs (164 atoms): 512 to 8,379 s each on 16 vCPUs (AMD EPYC, Intel Xeon).", "HSE06 single point, 4 runs (164 atoms): 915 to 1,430 s each on 16 vCPUs (Intel Xeon)."]}